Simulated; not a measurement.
{"formula": "Tl2CdMoF6", "space_group": "Fm-3m", "property": "electric field gradients and quadrupole couplings", "method": {"name": "r²SCAN+U (U = 2.7 eV on Mo)", "program": "dft", "known_error": "In our tests on 74 crystals, none a known magnet or with a U, 83 quadrupole couplings lay typically 10% from the measured ones, but small ones can be far off, and in four salts with nearly degenerate d orbitals Fe's Mössbauer splittings were mostly 1.6 to 3 times too large."}, "notes": ["The gradients are for atoms at rest. Vzz is the tensor's principal value of largest size.", "Spin–orbit coupling is left out, which can move the gradients at and beside Tl. In our tests it moved some heavy elements' by next to nothing, and Bi's in Bi₂Se₃ by over half.", "The gradients are those of the magnetic state, whose order, uneven filling of the orbitals or slight distortion can give a site a gradient or an asymmetry that the structure's symmetry forbids. Where it makes a site's atoms differ, the largest is given.", "The remaining notes are on the crystal's structure and ground state.", "r²SCAN+U can choose the wrong magnetic order, or give one to a crystal that really has none."], "caution": "The crystal's structure or ground state is in some doubt; see the notes after the results.", "structure": {"cell": {"a": 8.849}, "sites": [["Tl", "8c", 0.25, 0.25, 0.25], ["Cd", "4a", 0, 0, 0], ["Mo", "4b", 0.5, 0.5, 0.5], ["F", "24e", 0.2654, 0, 0]], "relaxed_in": "r²SCAN+U (U = 2.7 eV on Mo)", "starting_structure": "a calculated one from the Alexandria database"}, "values": {"sites": {"Tl": {"Vzz_1e21_V_per_m2": 0.0}, "Cd": {"Vzz_1e21_V_per_m2": 0.0}, "Mo": {"Vzz_1e21_V_per_m2": 0.0}, "F": {"Vzz_1e21_V_per_m2": 8.88, "asymmetry": 0.0, "Vzz_axis": "along ⟨100⟩ (towards a neighbouring Mo)"}}}, "ground_state": {"method": "r²SCAN+U", "program": "dft", "energy_above_hull_meV_per_atom": 111, "magnetic_order": "ferromagnetic", "kind_of_order_is_decided_in_this_method": false}, "notes_on_the_results": {"notes": ["Among the atoms of F, Vzz lies along 3 different directions.", "By Löwdin's projections, F's p orbital along the axis of Vzz holds 1.81 electrons, and the two across it 1.92 each on average. These counts move charge from anions to cations, so they compare only between sites with like neighbours, and to about 0.03 electron. In our tests an imbalance of under 0.2 electron followed the gradient poorly.", "The remaining notes are on the crystal's structure and ground state.", "The magnetic order is undecided, since the lowest states are too close to rank with confidence.", "The electrons with a U may settle in several states, and this is the lowest that a search found in this cell.", "The crystal comes out as a metal with its U, which suits insulators: a U favours moments, and an order of charges or orbitals that would open a gap can be missed."]}, "run_times": {"this_property": ["r²SCAN+U single point with electric field gradients (10 atoms, 13×13×13 k-mesh, spin-polarised): 25 s on 16 vCPUs (Intel Xeon).", "r²SCAN+U single point with electric field gradients (10 atoms, 10×10×10 k-mesh, spin-polarised): 57 s on 4 vCPUs (Intel Xeon).", "r²SCAN+U single point (10 atoms, 8×8×8 k-mesh, spin-polarised): 43 s on 4 vCPUs (Intel Xeon).", "Together these used 13 vCPU-minutes."]}}